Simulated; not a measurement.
{"material": "amorphous Sc₀.₉Mg₀.₁O₁.₂₄N₀.₁₄ on GaP", "family": "amorphous insulators on silicon, germanium and other cubic channels", "design": {"channel": "GaP", "host": "Sc", "guest": "Mg", "share": 0.1, "nitrogen": 0.1}, "what": "one cell of amorphous Sc₀.₉Mg₀.₁O₁.₂₄N₀.₁₄", "formula": "Mg5Sc43N7O59", "method": "Quenched from the melt with the learned potential PET-MAD, which also gave the vibrations, and relaxed with its cell in r²SCAN (our DFT code). The gap with vibrations is from one snapshot, so its difference from the gap at rest is noisy. A gap is at Γ. It passes over one filled level for every 20 anions, and up to as many empty ones that are spread over fewer than ten atoms. Our DFT code is version 0.2.0, and VASP is version 6.6.1, in our patched build r10. PET-MAD gives forces in two ways, as the gradient of its energy and by a quicker direct prediction, which needn't agree with it. This cell was quenched with the gradient, and the glasses in the method's own check against measurements with the direct forces. The optical permittivity is from r²SCAN in VASP.", "check_against_measurements": {"summary": "This method failed its check, against internal photoemission from one group on 12 channels and photoemission from seven groups on silicon. Between channels, a change in the insulator's conduction edge over the channel's valence edge was 0.68 eV off (root mean square), where 0.5 was allowed and predicting no change gives 0.70. A change of insulator was 0.69 eV off for electrons, against 0.64, and 0.87 for holes, against 0.92. Without silica, both were about twice as far off as predicting no change. Against internal photoemission, the conduction edges of insulators other than silica lay 0.5 eV too low on silicon, on average, and 0.5 eV too high on germanium. Barriers for holes were 0.7 eV too high on average, and Al₂O₃'s and HfO₂'s on silicon 0.9 to 2.3 eV too high. Nine of the alloy channels weren't compared, SiGe among them. The channel's gap, which the barrier for electrons subtracts, is unchecked, as are the density, the permittivity and the bonds.", "properties": {}}, "caveats": ["By our own rule, a cell is partly crystallised if its cations' strongest Bragg peak is over half a perfect crystal's. Glassy ones have 0.15 to 0.4 of it, and some lie between.", "The hybrid's gaps of these glasses can miss those of real films by about 2 eV either way. Silica's is 9.9 eV against a measured 8.9 (Afanas'ev and Stesmans, 2000)."], "quench_ps": 13.8, "partly_crystallised": false, "density_g_cm3": 3.651, "optical_permittivity_zz": 4.464, "gap_ev": {"r2scan": 3.583, "hse06": 4.571, "dielectric_dependent_pbe0": 5.095, "dielectric_dependent_pbe0_with_vibrations": 4.911}, "cations": {"Mg": {"anions_around": 5.0, "median_bond_angstrom": 2.077}, "Sc": {"anions_around": 5.837, "median_bond_angstrom": 2.124}}, "largest_force_left_ev_angstrom": 0.053, "structure_from_learned_potential": {"lattice_angstrom": [[11.241, 0.0, 0.0], [0.0, 11.241, 0.0], [0.0, 0.0, 11.241]], "sites_fractional": [["O", 0.1239, 0.9603, 0.8338], ["O", 0.2156, 0.1695, 0.7499], ["O", 0.7106, 0.604, 0.1179], ["Sc", 0.2991, 0.9326, 0.2365], ["O", 0.5362, 0.0608, 0.5675], ["Sc", 0.5908, 0.751, 0.0366], ["Sc", 0.6444, 0.3974, 0.4296], ["O", 0.0403, 0.6193, 0.4423], ["Sc", 0.2852, 0.1555, 0.044], ["Sc", 0.2249, 0.6964, 0.4985], ["Sc", 0.6774, 0.7987, 0.7711], ["O", 0.6949, 0.2255, 0.4723], ["N", 0.2245, 0.8109, 0.347], ["O", 0.234, 0.7578, 0.9074], ["O", 0.2595, 0.2612, 0.2024], ["Sc", 0.4534, 0.3121, 0.2138], ["Sc", 0.5663, 0.1247, 0.4005], ["Sc", 0.8629, 0.7276, 0.0715], ["O", 0.2601, 0.5336, 0.4307], ["Sc", 0.0549, 0.1573, 0.8554], ["O", 0.932, 0.0329, 0.119], ["Sc", 0.5548, 0.5001, 0.6698], ["Sc", 0.859, 0.3812, 0.7031], ["Sc", 0.8764, 0.1686, 0.5082], ["O", 0.4173, 0.0202, 0.3471], ["O", 0.2031, 0.2976, 0.4686], ["O", 0.4096, 0.5468, 0.8072], ["O", 0.0594, 0.604, 0.8258], ["Sc", 0.066, 0.7316, 0.2813], ["O", 0.1557, 0.0658, 0.2916], ["N", 0.0478, 0.3878, 0.2515], ["O", 0.8943, 0.6664, 0.2461], ["Mg", 0.5683, 0.0024, 0.158], ["O", 0.8272, 0.9999, 0.5472], ["N", 0.8168, 0.4607, 0.8673], ["O", 0.9701, 0.784, 0.92], ["Sc", 0.4001, 0.7402, 0.7287], ["O", 0.3762, 0.4679, 0.1788], ["Sc", 0.9652, 0.4025, 0.9495], ["N", 0.6789, 0.1248, 0.0505], ["O", 0.1903, 0.619, 0.1802], ["Mg", 0.5045, 0.0059, 0.789], ["O", 0.9683, 0.3609, 0.5323], ["O", 0.5556, 0.3805, 0.0118], ["O", 0.3545, 0.297, 0.9445], ["Sc", 0.9004, 0.4848, 0.21], ["Sc", 0.4072, 0.4849, 0.9804], ["Sc", 0.1783, 0.012, 0.67], ["Mg", 0.8307, 0.0309, 0.7261], ["O", 0.0873, 0.8572, 0.5952], ["O", 0.7664, 0.724, 0.4592], ["O", 0.5338, 0.1814, 0.795], ["Sc", 0.8797, 0.6347, 0.8143], ["O", 0.8979, 0.1561, 0.3145], ["Sc", 0.3631, 0.2647, 0.7698], ["Sc", 0.0991, 0.4382, 0.4179], ["O", 0.8358, 0.3539, 0.0977], ["O", 0.9651, 0.5591, 0.05], ["Sc", 0.3825, 0.6441, 0.2219], ["Sc", 0.2184, 0.5275, 0.7872], ["O", 0.2323, 0.6754, 0.6818], ["O", 0.6935, 0.4025, 0.6191], ["Sc", 0.1087, 0.2819, 0.6354], ["Sc", 0.7132, 0.6768, 0.2869], ["Sc", 0.8946, 0.8439, 0.5373], ["Mg", 0.5398, 0.6837, 0.4859], ["O", 0.4533, 0.6411, 0.0572], ["O", 0.5721, 0.6902, 0.6696], ["O", 0.8464, 0.7968, 0.7067], ["O", 0.9652, 0.8804, 0.3659], ["O", 0.6853, 0.9721, 0.8129], ["Sc", 0.118, 0.6595, 0.0107], ["O", 0.2514, 0.0416, 0.5098], ["Sc", 0.3483, 0.8907, 0.9647], ["O", 0.6803, 0.0509, 0.2876], ["Sc", 0.2793, 0.168, 0.3755], ["N", 0.734, 0.8578, 0.125], ["O", 0.5035, 0.8209, 0.8733], ["Sc", 0.3636, 0.4036, 0.509], ["O", 0.3592, 0.9261, 0.706], ["O", 0.4018, 0.0562, 0.93], ["O", 0.041, 0.7995, 0.1202], ["Sc", 0.627, 0.222, 0.6464], ["N", 0.0161, 0.3213, 0.7944], ["Sc", 0.1009, 0.783, 0.7749], ["O", 0.441, 0.8726, 0.1239], ["O", 0.9158, 0.0485, 0.8816], ["Sc", 0.4009, 0.9472, 0.5247], ["O", 0.8019, 0.2009, 0.6823], ["Sc", 0.871, 0.5777, 0.4883], ["O", 0.3953, 0.7671, 0.5365], ["O", 0.4357, 0.2689, 0.3929], ["O", 0.5364, 0.6943, 0.3067], ["O", 0.6252, 0.3128, 0.2614], ["O", 0.7746, 0.4974, 0.3561], ["Sc", 0.0459, 0.1831, 0.206], ["Sc", 0.7114, 0.4604, 0.0114], ["Sc", 0.7774, 0.9988, 0.9837], ["Sc", 0.8453, 0.968, 0.261], ["O", 0.222, 0.9771, 0.0717], ["Mg", 0.1175, 0.95, 0.4252], ["O", 0.4506, 0.152, 0.1355], ["N", 0.5148, 0.5078, 0.4954], ["Sc", 0.1982, 0.4335, 0.1524], ["O", 0.4703, 0.3327, 0.6446], ["O", 0.8794, 0.5597, 0.6558], ["O", 0.099, 0.2009, 0.0246], ["Sc", 0.7514, 0.2108, 0.1926], ["Sc", 0.0476, 0.9382, 0.0044], ["O", 0.0326, 0.1181, 0.6075], ["O", 0.729, 0.7069, 0.9124], ["Sc", 0.5347, 0.1985, 0.9731], ["O", 0.251, 0.3972, 0.6753], ["O", 0.2138, 0.4936, 0.9761]]}, "structure_after_r2scan": {"lattice_angstrom": [[10.95, -0.116, 0.012], [-0.116, 11.233, 0.02], [0.012, 0.02, 11.45]], "sites_fractional": [["O", 0.1382, 0.9562, 0.8406], ["O", 0.2377, 0.1747, 0.7483], ["O", 0.6992, 0.6072, 0.1176], ["Sc", 0.2919, 0.9327, 0.2397], ["O", 0.5386, 0.0562, 0.5514], ["Sc", 0.5908, 0.7464, 0.032], ["Sc", 0.639, 0.3976, 0.4305], ["O", 0.0204, 0.6136, 0.4325], ["Sc", 0.2867, 0.154, 0.0481], ["Sc", 0.2163, 0.6926, 0.5031], ["Sc", 0.6758, 0.7983, 0.774], ["O", 0.6942, 0.2286, 0.4764], ["N", 0.2211, 0.8111, 0.3547], ["O", 0.2388, 0.7531, 0.9052], ["O", 0.2535, 0.2582, 0.2029], ["Sc", 0.4618, 0.316, 0.2077], ["Sc", 0.5674, 0.1299, 0.3858], ["Sc", 0.8595, 0.7315, 0.0668], ["O", 0.2487, 0.5328, 0.4345], ["Sc", 0.0704, 0.1684, 0.8492], ["O", 0.9312, 0.0422, 0.1184], ["Sc", 0.5624, 0.5006, 0.6622], ["Sc", 0.8721, 0.3818, 0.7006], ["Sc", 0.8682, 0.177, 0.501], ["O", 0.411, 0.0231, 0.3477], ["O", 0.1977, 0.2945, 0.4611], ["O", 0.4126, 0.4905, 0.8091], ["O", 0.057, 0.6016, 0.8454], ["Sc", 0.0596, 0.7319, 0.2819], ["O", 0.1526, 0.0608, 0.2939], ["N", 0.0407, 0.3881, 0.2531], ["O", 0.8846, 0.6774, 0.2384], ["Mg", 0.5701, 0.9973, 0.1498], ["O", 0.8348, 0.0054, 0.5532], ["N", 0.8171, 0.4555, 0.86], ["O", 0.9668, 0.7898, 0.9161], ["Sc", 0.3928, 0.7484, 0.7254], ["O", 0.3766, 0.4712, 0.1868], ["Sc", 0.9738, 0.4119, 0.9495], ["N", 0.6819, 0.1272, 0.046], ["O", 0.1873, 0.6229, 0.1808], ["Mg", 0.5036, 0.0024, 0.803], ["O", 0.9689, 0.3377, 0.534], ["O", 0.5556, 0.3783, 0.0317], ["O", 0.3566, 0.2896, 0.9486], ["Sc", 0.8953, 0.49, 0.211], ["Sc", 0.401, 0.475, 0.9831], ["Sc", 0.1881, 0.0125, 0.6801], ["Mg", 0.8538, 0.05, 0.7251], ["O", 0.0856, 0.8563, 0.6003], ["O", 0.7475, 0.7238, 0.4636], ["O", 0.5293, 0.1809, 0.7965], ["Sc", 0.8789, 0.6297, 0.8088], ["O", 0.8993, 0.155, 0.3153], ["Sc", 0.3778, 0.2927, 0.7685], ["Sc", 0.0853, 0.4377, 0.42], ["O", 0.8331, 0.3618, 0.0946], ["O", 0.9558, 0.5643, 0.0515], ["Sc", 0.3812, 0.6523, 0.2137], ["Sc", 0.1959, 0.5041, 0.7866], ["O", 0.228, 0.6639, 0.6877], ["O", 0.7245, 0.4493, 0.591], ["Sc", 0.1217, 0.273, 0.6284], ["Sc", 0.7068, 0.6691, 0.2898], ["Sc", 0.8881, 0.8452, 0.5373], ["Mg", 0.542, 0.6908, 0.4868], ["O", 0.4438, 0.6393, 0.0478], ["O", 0.5643, 0.6881, 0.6775], ["O", 0.839, 0.7754, 0.6969], ["O", 0.9584, 0.8793, 0.3689], ["O", 0.6941, 0.975, 0.8057], ["Sc", 0.1189, 0.6607, 0.0137], ["O", 0.244, 0.0481, 0.5139], ["Sc", 0.3465, 0.8853, 0.9742], ["O", 0.681, 0.0474, 0.2807], ["Sc", 0.2793, 0.1683, 0.3724], ["N", 0.7289, 0.8648, 0.1091], ["O", 0.5031, 0.8232, 0.874], ["Sc", 0.3602, 0.4053, 0.5017], ["O", 0.3641, 0.9284, 0.7023], ["O", 0.4125, 0.0478, 0.945], ["O", 0.04, 0.8036, 0.1181], ["Sc", 0.6181, 0.1948, 0.6427], ["N", 0.0456, 0.3436, 0.7931], ["Sc", 0.1014, 0.7806, 0.7796], ["O", 0.4332, 0.8615, 0.1318], ["O", 0.9278, 0.0572, 0.8845], ["Sc", 0.3956, 0.9476, 0.5169], ["O", 0.7959, 0.2111, 0.6819], ["Sc", 0.846, 0.5763, 0.509], ["O", 0.391, 0.7683, 0.5398], ["O", 0.4383, 0.2752, 0.3875], ["O", 0.5286, 0.6974, 0.3085], ["O", 0.6326, 0.3, 0.2671], ["O", 0.7697, 0.5031, 0.3526], ["Sc", 0.0518, 0.1841, 0.205], ["Sc", 0.7119, 0.468, 0.0071], ["Sc", 0.7797, 0.0043, 0.977], ["Sc", 0.8467, 0.9677, 0.2548], ["O", 0.2204, 0.9772, 0.075], ["Mg", 0.1158, 0.9464, 0.4302], ["O", 0.453, 0.1511, 0.1414], ["N", 0.5123, 0.5142, 0.4953], ["Sc", 0.1964, 0.4354, 0.1609], ["O", 0.4924, 0.3268, 0.6295], ["O", 0.9284, 0.554, 0.6584], ["O", 0.1014, 0.2014, 0.0227], ["Sc", 0.7595, 0.2104, 0.184], ["Sc", 0.0482, 0.9455, 0.0021], ["O", 0.0293, 0.1158, 0.6598], ["O", 0.7248, 0.6952, 0.9096], ["Sc", 0.535, 0.1991, 0.9736], ["O", 0.2582, 0.3979, 0.6585], ["O", 0.2025, 0.4845, 0.9833]]}, "run_times": ["r²SCAN and HSE06 on the channel's crystal in our DFT code (8 atoms): 15 s on 16 vCPUs (AMD EPYC).", "melt and quench of the insulator on the channel with PET-MAD, 10 runs (226 atoms): 591 to 1,302 s each on 16 vCPUs (AMD EPYC, Intel Xeon).", "r²SCAN relaxation of the stack in our DFT code, 10 runs (226 atoms): 147 to 537 s each on 16 vCPUs (Intel Xeon).", "melt, quench and vibrations of the glass with PET-MAD, on its energy's gradient, 6 runs (114 atoms): 2,587 to 3,661 s each on 4 vCPUs (AMD EPYC, Intel Xeon).", "r²SCAN relaxation of the glass in our DFT code, 6 runs (114 atoms): 197 to 869 s each on 16 vCPUs (Intel Xeon).", "levels of the glass in our DFT code, once with HSE06 and twice with dielectric-dependent PBE0, 6 runs (114 atoms): 261 to 738 s each on 16 vCPUs (AMD EPYC, Intel Xeon)."]}